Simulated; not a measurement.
{"formula": "Tl2BaPaF8", "space_group": "I-4m2", "property": "magnetic ground state among collinear orders", "method": {"name": "r²SCAN", "program": "dft", "known_error": "On compounds of Ce, Yb and the actinides in our tests, it told rightly whether a magnet has a net moment or is an antiferromagnet in 29 of 41, and gave moments to 30 of 43 that have no magnetic order. Its competing phases and elements may have used any of our builds. Put on one zero, their energies agreed within 0.13 meV per atom in nine of ten, but about one magnetic run in fifty ended in another state."}, "notes": ["The moments are spins alone, and a site's is that within a sphere whose radius is about 0.4 of its atom's shortest bond.", "The values with spin–orbit coupling rest on a further run, with no atom moved and the spins started along c. All the others leave it out.", "Few compounds of Pa have been made, so a missing competing phase is likelier than usual.", "A partly filled 5f shell has several states in r²SCAN, and a calculation can end in one that is up to 0.1 eV per atom above the lowest, with another gap and another ranking of the magnetic orders.", "The moments on protactinium are the spins alone, without the orbital moment, which opposes the spin and is usually as large or larger. The real moments on protactinium, and their order, may be quite different, or they may vanish.", "r²SCAN puts the filled 5f levels of protactinium too high and the empty ones too low, so the real gap may be much wider than r²SCAN's, as it was by 1.5 to 2 eV in our tests of three dioxides.", "With spin–orbit coupling a gap in r²SCAN is usually too narrow, so it needn't be nearer the real one than the gap without."], "caution": "Some of these results are doubtful; see the notes after them.", "values": {"magnetic_order": "ferromagnetic", "kind_of_order_is_decided_in_this_method": false, "net_moment_μB_per_formula_unit": 1.0, "magnetisation_T": 0.051, "site_moments_μB": {"Pa": 0.83}, "with_spin_orbit": {"sizes_of_spin_moments_μB": {"Pa": 0.7}, "net_spin_moment_μB_per_formula_unit": 0.84}, "without_it_on_the_same_k_points": {"sizes_of_spin_moments_μB": {"Pa": 0.83}, "net_spin_moment_μB_per_formula_unit": 1.0}}, "structure": {"cell": {"a": 6.231, "c": 11.817}, "sites": [["Tl", "2a", 0, 0, 0], ["Tl", "2c", 0, 0.5, 0.25], ["Ba", "2b", 0, 0, 0.5], ["Pa", "2d", 0, 0.5, 0.75], ["F", "16j", 0.2077, 0.2774, 0.6362]], "relaxed_in": "r²SCAN", "starting_structure": "a calculated one from the Alexandria database"}, "ground_state": {"method": "r²SCAN", "program": "dft", "energy_above_hull_meV_per_atom": 42}, "notes_on_the_results": {"notes": ["The lowest orders that were compared lie within 1 meV per magnetic atom of each other, so in this method the crystal would order only below about 10 K, if at all, unless other pairs of spins couple more strongly.", "The magnetic order is undecided, since the lowest states are too close to rank with confidence. One of them has opposed spins and no net moment, and the values are for another.", "This is the lowest state found from five collinear starts. With the full k-points, and relaxed only where that promised a gain, the best other state, in which the share of Pa–Pa pairs that are opposed is half at 6.23 Å and half at 7.37 Å, lies within 0.1 meV per Pa of it."]}}